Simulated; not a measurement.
{"formula": "P2Se3", "space_group": "P2_1/c", "property": "spin–orbit splittings at the band edges", "method": {"name": "r²SCAN with spin–orbit coupling", "program": "dft", "known_error": "In our tests on 11 semiconductors with no atom heavier than tellurium, r²SCAN's split-off energies were typically 5% under the measured ones (in Carrier and Wei, arXiv:cond-mat/0403409), while its gaps are usually too narrow, and its spin splittings have had only one test against measurement (Sakano et al., arXiv:1205.3005)."}, "notes": ["The bands, and so the gap, were made self-consistent with spin–orbit coupling, with no atom moved.", "The crystal has an inversion, which with time reversal keeps every level twofold, so no band's spins are split.", "Coordinates of k are in the reciprocal axes of the conventional cell.", "The remaining notes are on the crystal's structure and ground state.", "The gap in r²SCAN+rVV10 is typically 20 to 30% too narrow, by our tests."], "values": {"r²SCAN_gap_without_the_coupling_eV": 1.93, "r²SCAN_gap_with_the_coupling_eV": 1.92, "valence_top_at": "near k = (0.38, 0, 0.08)", "conduction_bottom_at": "near k = (0.07, 0.26, −0.34)", "valence_spin_splitting_meV": 0, "valence_spin_splitting_coefficient_α_eV_Å": 0, "conduction_spin_splitting_meV": 0, "conduction_spin_splitting_coefficient_α_eV_Å": 0}, "structure": {"cell": {"a": 4.422, "b": 9.961, "c": 12.255, "beta": 110.57}, "sites": [["P", "4e", 0.0948, 0.1793, 0.4884], ["P", "4e", 0.3672, 0.2015, 0.7689], ["Se", "4e", 0.1653, 0.6272, 0.5941], ["Se", "4e", 0.2782, 0.0997, 0.3477], ["Se", "4e", 0.5197, 0.2065, 0.1239]], "relaxed_in": "r²SCAN+rVV10", "starting_structure": "a guess, made by putting other elements into another crystal's structure, and relaxing or resizing it with learned potentials"}, "ground_state": {"method": "r²SCAN+rVV10", "program": "dft", "energy_above_hull_meV_per_atom": 0, "magnetic_order": "none"}, "notes_on_the_results": {"notes": ["Without the coupling, neither edge is a threefold level that lies clear of the other bands, so no split-off energy is given.", "The remaining notes are on the crystal's structure and ground state.", "Only estimates put some other structures of this formula higher, so one may still be lower. They rest on stored DFT results in the DFT code's r²SCAN and the DFT code's r²SCAN+rVV10, shifted by a fit to the scale of the DFT code's r²SCAN+rVV10. Only the shift depends on structures that a learned potential relaxed."]}, "run_times": {"this_property": ["r²SCAN single point (20 atoms, 20 k-points): 14 s on 4 vCPUs (AMD EPYC).", "r²SCAN single point (20 atoms, 84 k-points): 12 s on 16 vCPUs (AMD EPYC).", "r²SCAN single point with band energies, 3 runs (20 atoms, 20 k-points): from 15 s (bands at 72 k-points) to 20 s (bands at 78 k-points) on 16 vCPUs (AMD EPYC), summing to 50 s.", "r²SCAN+SOC single point with band energies (20 atoms, 20 k-points, with a search for the band edges over many further k-points): 33 s on 16 vCPUs (AMD EPYC).", "Together these used 26 vCPU-minutes."]}}